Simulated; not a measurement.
{"formula": "C6H5FN2O", "space_group": "P2_1/c", "property": "spin–orbit splittings at the band edges", "method": {"name": "r²SCAN with spin–orbit coupling", "program": "dft", "known_error": "In our tests on 11 semiconductors with no atom heavier than tellurium, r²SCAN's split-off energies were typically 5% under the measured ones (in Carrier and Wei, arXiv:cond-mat/0403409), while its gaps are usually too narrow, and its spin splittings have had only one test against measurement (Sakano et al., arXiv:1205.3005)."}, "notes": ["The bands, and so the gap, were made self-consistent with spin–orbit coupling, with no atom moved.", "The crystal has an inversion, which with time reversal keeps every level twofold, so no band's spins are split.", "The remaining notes are on the crystal's structure and ground state.", "In a crystal of molecules, the gap in r²SCAN+rVV10 was typically 35 to 45% narrower than by G₀W₀ in our tests."], "values": {"r²SCAN_gap_without_the_coupling_eV": 2.9, "r²SCAN_gap_with_the_coupling_eV": 2.9, "valence_top_at": "Γ", "conduction_bottom_at": "Γ", "valence_spin_splitting_meV": 0, "valence_spin_splitting_coefficient_α_eV_Å": 0, "conduction_spin_splitting_meV": 0, "conduction_spin_splitting_coefficient_α_eV_Å": 0}, "structure": {"cell": {"a": 7.747, "b": 8.455, "c": 8.88, "beta": 89.44}, "sites": [["C", "4e", 0.008, 0.2319, 0.3242], ["C", "4e", 0.1458, 0.2492, 0.4333], ["C", "4e", 0.2057, 0.1045, 0.9836], ["C", "4e", 0.3373, 0.122, 0.5834], ["C", "4e", 0.3384, 0.1007, 0.0872], ["C", "4e", 0.4092, 0.241, 0.1397], ["H", "4e", 0.0422, 0.6137, 0.1972], ["H", "4e", 0.1487, -0.0036, 0.9419], ["H", "4e", 0.1874, 0.5755, 0.9003], ["H", "4e", 0.3859, -0.0115, 0.1286], ["H", "4e", 0.5139, 0.2449, 0.2191], ["O", "4e", 0.172, 0.6787, 0.8475], ["N", "4e", 0.0437, 0.6457, 0.7468], ["N", "4e", 0.2136, 0.1124, 0.4844], ["F", "4e", 0.3967, 0.5183, 0.1323]], "relaxed_in": "r²SCAN+rVV10", "starting_structure": "a measured one from the Crystallography Open Database"}, "ground_state": {"method": "r²SCAN+rVV10", "program": "dft", "energy_above_hull_meV_per_atom": 389, "magnetic_order": "none"}, "notes_on_the_results": {"notes": ["Without the coupling, neither edge is a threefold level that lies clear of the other bands, so no split-off energy is given.", "The remaining notes are on the crystal's structure and ground state.", "Its volume ends 8% smaller than in the measured structure from which it began. The calculation leaves out thermal and zero-point expansion."]}, "run_times": {"this_property": ["r²SCAN single point, 2 runs (60 atoms): 5 s (3×3×3 k-mesh) and 14 s (72 k-points) on 16 vCPUs.", "r²SCAN single point with band energies, 2 runs (60 atoms, 3×3×3 k-mesh): 5 s (bands at 5 k-points) and 10 s (bands at 50 k-points) on 16 vCPUs (AMD EPYC).", "r²SCAN+SOC single point with band energies (60 atoms, 3×3×3 k-mesh, with a search for the band edges over many further k-points): 19 s on 16 vCPUs (AMD EPYC).", "Together these used 14 vCPU-minutes."]}}